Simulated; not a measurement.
{"formula": "Y5O4(SeO3)2Cl3", "space_group": "C2/m", "property": "spin–orbit splittings at the band edges", "method": {"name": "r²SCAN with spin–orbit coupling", "program": "dft", "known_error": "In our tests on 11 semiconductors with no atom heavier than tellurium, r²SCAN's split-off energies were typically 5% under the measured ones (in Carrier and Wei, arXiv:cond-mat/0403409), while its gaps are usually too narrow, and its spin splittings have had only one test against measurement (Sakano et al., arXiv:1205.3005)."}, "notes": ["The bands, and so the gap, were made self-consistent with spin–orbit coupling, with no atom moved.", "The crystal has an inversion, which with time reversal keeps every level twofold, so no band's spins are split.", "Coordinates of k are in the reciprocal axes of the conventional cell.", "The remaining notes are on the crystal's structure and ground state.", "The gap in r²SCAN is typically 20 to 30% too narrow, by our tests."], "values": {"r²SCAN_gap_without_the_coupling_eV": 4.36, "r²SCAN_gap_with_the_coupling_eV": 4.35, "valence_top_at": "Γ", "conduction_bottom_at": "near k = (0.04, 0.54, −0.5)", "valence_spin_splitting_meV": 0, "valence_spin_splitting_coefficient_α_eV_Å": 0, "conduction_spin_splitting_meV": 0, "conduction_spin_splitting_coefficient_α_eV_Å": 0}, "structure": {"cell": {"a": 12.089, "b": 5.452, "c": 9.798, "beta": 90.8}, "sites": [["Y", "2a", 0, 0, 0], ["Y", "4i", 0.2868, 0, 0.8971], ["Y", "4i", 0.4029, 0, 0.2341], ["Se", "4i", 0.0939, 0, 0.317], ["Cl", "2d", 0, 0.5, 0.5], ["Cl", "4i", 0.1637, 0, 0.6509], ["O", "4i", 0.2285, 0, 0.2885], ["O", "8j", 0.0584, 0.2376, 0.205], ["O", "8j", 0.1435, 0.2544, 0.9407]], "relaxed_in": "r²SCAN", "starting_structure": "a guess, made by putting other elements into another crystal's structure, and relaxing or resizing it with learned potentials"}, "ground_state": {"method": "r²SCAN", "program": "dft", "energy_above_hull_meV_per_atom": 5, "magnetic_order": "none"}, "notes_on_the_results": {"notes": ["Without the coupling, neither edge is a threefold level that lies clear of the other bands, so no split-off energy is given."]}, "run_times": {"this_property": ["r²SCAN+SOC single point with band energies (20 atoms, 30 k-points, with a search for the band edges over many further k-points): 33 s on 16 vCPUs (Intel Xeon)."]}}